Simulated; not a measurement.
{"formula": "MnFe14Ga", "space_group": "Cmmm", "property": "Bader charges", "method": {"name": "r²SCAN, with Bader's analysis of the density", "program": "our DFT code", "known_error": "In our tests on over 100 crystals, our DFT code's and VASP's mean charges of an element differed by 0.01 e in the median, and by about 0.3 e at most, in perchlorates, where our DFT code's match a calculation with all the electrons."}, "notes": ["Sites are numbered by element in the order of the structure's list, and are given only where an element's atoms differ by 0.05 e or more.", "A Bader charge is not an oxidation state: in a salt it's usually smaller, and in an alloy it also counts how the atoms share the space.", "Our own script averages the atoms' charges, and gives any maximum of the density on a bond between two like atoms of a non-metal or metalloid to those atoms.", "Electrons between the atoms, as in an electride, count as an atom's unless the density has a maximum there.", "The remaining notes are on the crystal's structure and ground state.", "r²SCAN puts the magnetic metals Cr, Fe and Co too low in energy beside many of their compounds, so one that has been made can seem unstable, most of all where that element is among its competing phases.", "r²SCAN can give a metal moments that are too large, or that the real one lacks, and can choose the wrong order."], "structure": {"cell": {"a": 5.783, "b": 8.156, "c": 8.11}, "sites": [["Mn", "2a", 0, 0, 0], ["Fe", "2c", 0.5, 0, 0.5], ["Fe", "2d", 0, 0, 0.5], ["Fe", "4e", 0.25, 0.25, 0], ["Fe", "4f", 0.25, 0.25, 0.5], ["Fe", "8n", 0, 0.2484, 0.2476], ["Fe", "8o", 0.2501, 0, 0.2579], ["Ga", "2b", 0.5, 0, 0]], "relaxed_in": "r²SCAN", "starting_structure": "a calculated one from the Alexandria database"}, "values": {"mean_charges_e": {"Mn": 0.27, "Fe": -0.01, "Ga": -0.14}, "charges_of_unlike_sites_e": {"Fe1": -0.02, "Fe2": -0.02, "Fe3": -0.08, "Fe4": 0.04, "Fe5": 0.01, "Fe6": -0.01}, "mean_basin_volumes_Å3": {"Mn": 11.5, "Fe": 11.9, "Ga": 13.3}}, "ground_state": {"method": "r²SCAN", "program": "our DFT code", "energy_above_hull_meV_per_atom": 37, "magnetic_order": "ferromagnetic"}, "run_times": {"this_property": ["Our DFT code, r²SCAN single point with Bader charges (16 atoms, 1,024 k-points, spin-polarised): 2.0 min on 16 vCPUs (AMD EPYC)."]}}